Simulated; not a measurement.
{"formula": "Sr2BiOsO6", "space_group": "C2/m", "property": "effective masses", "method": {"name": "r²SCAN without spin–orbit coupling or phonons, as the bare bands' conductivity masses, averaged over each edge's carriers at 300 K", "program": "The DFT code and BoltzTraP2 26.3.1", "known_error": "We have no test on magnets, whose masses depend strongly on the functional."}, "notes": ["A carrier's mass is the harmonic mean over directions.", "The distance to the next band is the least at one k-point, among the states within 0.1 eV of the edge.", "Spin–orbit coupling on its heavy atoms can change the masses markedly.", "The moments are held in their order, which a real crystal may have lost at 300 K. Another order, even of nearly the same energy, can halve or double a heavy mass.", "The remaining notes are on the crystal's structure and ground state.", "With spin–orbit coupling a gap in r²SCAN is usually too narrow, so it needn't be nearer the real one than the gap without.", "The magnetic orders were compared without spin–orbit coupling, which is strong on Os, and can change which is lowest.", "r²SCAN can choose the wrong magnetic order, or give one to a crystal that really has none."], "caution": "Some of these results are doubtful; see the notes after them.", "structure": {"cell": {"a": 10.041, "b": 5.844, "c": 5.959, "beta": 124.22}, "sites": [["Sr", "4i", 0.2446, 0, 0.7287], ["Bi", "2a", 0, 0, 0], ["Os", "2d", 0, 0.5, 0.5], ["O", "4i", 0.275, 0, 0.1768], ["O", "8j", 0.0569, 0.2646, 0.3312]], "relaxed_in": "r²SCAN", "starting_structure": "a calculated one, made by putting other elements into a structure from the Materials Project or the Crystallography Open Database and relaxing it with the learned potential PET-OMat"}, "values": {"electron_mass_mₑ": 0.74, "electron_masses_by_direction_mₑ": {"along b": 0.69, "normal to the bc plane": 0.72, "along c": 0.83}, "electron_density_of_states_mass_mₑ": 0.67, "effective_density_of_conduction_states_at_300_K_per_cm3": 1.4e+19, "distance_to_the_next_conduction_band_of_its_spin_eV": 0.19, "hole_mass_mₑ": 2.7, "hole_masses_by_direction_mₑ": {"at 6° from the normal to the ab plane": 1.8, "at 6° from a": 3.5, "along b": 4.0}, "hole_density_of_states_mass_mₑ": 2.8, "effective_density_of_valence_states_at_300_K_per_cm3": 1.2e+20, "distance_to_the_next_valence_band_of_its_spin_eV": 0.03}, "ground_state": {"method": "r²SCAN", "program": "dft", "energy_above_hull_meV_per_atom": 29, "magnetic_order": "antiferromagnetic"}, "notes_on_the_results": {"notes": ["The gap of these bands, 1.03 eV, is well under HSE06's, 2.01, so their edges may be other states than the real ones, or have other shapes.", "The magnetic cell is twice as large as the crystal's primitive cell. That folds the bands, so the next band can be the same one, brought from another wavevector.", "The remaining notes are on the crystal's structure and ground state.", "Without a U, the gap in r²SCAN of a compound with moments on an open d shell can be several times too narrow."]}, "run_times": {"this_property": ["r²SCAN single point with band energies, 5 runs (20 atoms, 150 k-points, spin-polarised): from 41 s (bands at 63 k-points) to 94 s (bands at 320 k-points) on 16 vCPUs (Intel Xeon), summing to 5.2 min.", "BoltzTraP2, band interpolation and Boltzmann transport (20 atoms, 12 bands, 554 irreducible k-points): 5 s on 4 vCPUs (AMD EPYC).", "Together these used 83 vCPU-minutes."]}}